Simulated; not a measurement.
{"material": "Pb(111) on Zr-ended ZrB₂(0001) (aluminium diboride structure)", "family": "metal films on borides", "design": {"metal": "Pb(111)", "substrate": "ZrB2(0001):Zr"}, "interface": "Pb(111) on Zr-ended ZrB₂(0001) (aluminium diboride structure)", "metal_structure": "fcc", "model": "A clean film on a clean face, at 0 K. It is strained to a common cell with at least six of its atoms to a layer, and never to a smaller one or a multiple of that, even where the two lattices match, so it usually meets the face at many different sites. The work of adhesion is the work to part them, or twice the metal's surface energy if that is less. The contact angle follows from it by the Young–Dupré equation.", "method": "r²SCAN+rVV10 with PAW at 450 eV, in the DFT code. The learned potential PET-MAD searched for the face's reconstruction and the film's placing, and DFT relaxed the lowest that it found, with the ceramic's lower half held and the film's outer layers rigid. There is no dipole correction. Each material's crystal and surface energy, and an insulator's band edges, were calculated once beforehand, and aren't among this design's timed runs.", "check_against_measurements": {"summary": "The work of adhesion was compared with published wetting, mostly read at second hand (Samsonov 1973, Passerone 2006 and 2007, and others). Nearly all is of liquid drops, whose works were divided by 0.78, the median ratio of the liquids' measured tensions to the calculated surface energies. On 18 pairs, changes were 1.21 J/m² off, against 1.36 for predicting none. All 18 were calculated to wet fully, though 13 were measured at over 90°, perhaps on oxidised faces. Each value is then twice the metal's surface energy, whatever the substrate. With one disputed pair, Cu on TiB₂, the method is no better than predicting no change. The height is unchecked. Those pairs are all on TiB₂, ZrB₂ and HfB₂, so the other borides are unchecked, as are films of Sb, Bi and compounds.", "properties": {"work of adhesion": {"bar": "missed, with an error in a change of 1.21 J/m² where at most 0.45 was allowed, and 55% of signs right where 80% were needed", "least_change_taken_as_resolved": "1.3 J/m²"}}}, "caution": "Some of these results are doubtful; see the notes after them.", "work_of_adhesion_J_per_m2": 0.93, "work_to_part_J_per_m2": 2.59, "work_to_part_before_sides_relax_J_per_m2": 2.72, "work_to_part_by_PET_MAD_J_per_m2": 2.19, "given_back_as_sides_relax_J_per_m2": {"film": 0.12, "ceramic": 0.01}, "contact_angle_degrees": 0, "metal_surface_energy_J_per_m2": 0.47, "ceramic_surface_energy_mean_of_both_faces_J_per_m2": 4.35, "first_layer_above_highest_ceramic_atom_angstrom": 2.61, "first_layer_to_nearest_ceramic_atom": {"Pb–B": {"least_angstrom": 4.3, "mean_angstrom": 4.36, "film_atoms": 7, "film_atoms_near_the_least": 7, "near_means_within_angstrom": 0.35}, "Pb–Zr": {"least_angstrom": 2.89, "mean_angstrom": 3.01, "film_atoms": 7, "film_atoms_near_the_least": 7, "near_means_within_angstrom": 0.35}}, "in_the_top_angstrom_of_a_cell_of_the_bare_face": "1 Zr", "area_angstrom2": 78.0, "film_principal_strains": [0.0241, 0.0241], "angle_as_laid_between_film_shortest_in_plane_bond_and_face_shortest_repeat_degrees": 19.1, "k_mesh": [3, 3, 1], "structure_relaxed_by_PET_MAD": {"cell_angstrom": [[9.492, 0.0, 0.0], [-4.746, 8.22, 0.0], [0.0, 0.0, 31.062]], "elements": ["B", "B", "B", "B", "B", "B", "B", "B", "B", "B", "B", "B", "B", "B", "B", "B", "B", "B", "Zr", "Zr", "Zr", "Zr", "Zr", "Zr", "Zr", "Zr", "Zr", "B", "B", "B", "B", "B", "B", "B", "B", "B", "B", "B", "B", "B", "B", "B", "B", "B", "B", "Zr", "Zr", "Zr", "Zr", "Zr", "Zr", "Zr", "Zr", "Zr", "B", "B", "B", "B", "B", "B", "B", "B", "B", "B", "B", "B", "B", "B", "B", "B", "B", "B", "Zr", "Zr", "Zr", "Zr", "Zr", "Zr", "Zr", "Zr", "Zr", "Pb", "Pb", "Pb", "Pb", "Pb", "Pb", "Pb", "Pb", "Pb", "Pb", "Pb", "Pb", "Pb", "Pb", "Pb", "Pb", "Pb", "Pb", "Pb", "Pb", "Pb", "Pb", "Pb", "Pb", "Pb", "Pb", "Pb", "Pb"], "positions_angstrom": [[0.001, 1.827, 5.5], [-1.581, 4.567, 5.5], [-3.163, 7.307, 5.5], [3.165, 1.827, 5.5], [1.583, 4.567, 5.5], [0.001, 7.307, 5.5], [6.329, 1.827, 5.5], [4.747, 4.567, 5.5], [3.165, 7.307, 5.5], [1.581, 0.914, 5.5], [-0.001, 3.654, 5.5], [-1.583, 6.394, 5.5], [4.745, 0.914, 5.5], [3.163, 3.654, 5.5], [1.581, 6.394, 5.5], [7.909, 0.914, 5.5], [6.327, 3.654, 5.5], [4.745, 6.394, 5.5], [0.0, 0.0, 7.142], [-1.582, 2.74, 7.142], [-3.164, 5.48, 7.142], [3.164, 0.0, 7.142], [1.582, 2.74, 7.142], [0.0, 5.48, 7.142], [6.328, 0.0, 7.142], [4.746, 2.74, 7.142], [3.164, 5.48, 7.142], [0.0, 1.827, 8.954], [-1.582, 4.567, 8.954], [-3.164, 7.307, 8.954], [3.164, 1.827, 8.954], [1.582, 4.567, 8.954], [-0.0, 7.307, 8.954], [6.328, 1.827, 8.954], [4.746, 4.567, 8.954], [3.164, 7.307, 8.954], [1.582, 0.913, 8.954], [0.0, 3.653, 8.954], [-1.582, 6.393, 8.954], [4.746, 0.913, 8.954], [3.164, 3.653, 8.954], [1.582, 6.393, 8.954], [7.91, 0.913, 8.954], [6.328, 3.653, 8.954], [4.746, 6.393, 8.954], [0.002, 0.001, 10.734], [-1.58, 2.743, 10.734], [-3.165, 5.482, 10.733], [3.164, 0.003, 10.733], [1.58, 2.741, 10.733], [-0.002, 5.483, 10.734], [6.331, 0.002, 10.735], [4.746, 2.741, 10.734], [3.163, 5.479, 10.735], [0.002, 1.828, 12.511], [-1.588, 4.576, 12.51], [-3.161, 7.308, 12.512], [3.162, 1.829, 12.51], [1.569, 4.566, 12.51], [0.003, 7.319, 12.508], [6.338, 1.831, 12.505], [4.741, 4.56, 12.509], [3.177, 7.299, 12.508], [1.584, 0.916, 12.514], [-0.004, 3.664, 12.512], [-1.589, 6.405, 12.51], [4.754, 0.916, 12.508], [3.158, 3.644, 12.511], [1.582, 6.394, 12.507], [7.928, 0.918, 12.508], [6.328, 3.655, 12.51], [4.743, 6.389, 12.509], [9.518, -0.018, 14.244], [7.921, 2.758, 14.237], [6.302, 5.475, 14.237], [3.181, 0.028, 14.244], [1.558, 2.744, 14.243], [-0.034, 5.531, 14.232], [6.382, 0.006, 14.2], [4.759, 2.722, 14.233], [3.139, 5.438, 14.225], [7.847, 10.486, 16.873], [4.183, 9.724, 16.908], [10.084, 8.064, 16.926], [5.627, 12.795, 16.894], [11.097, 11.807, 16.894], [2.389, 15.024, 16.87], [8.615, 14.729, 16.893], [9.442, 11.247, 19.739], [6.054, 9.998, 19.722], [12.137, 8.931, 19.893], [6.703, 13.534, 19.841], [3.335, 12.416, 19.822], [4.018, 15.899, 19.822], [10.1, 14.764, 19.8], [11.397, 11.054, 22.702], [8.007, 9.88, 22.702], [4.617, 8.705, 22.702], [8.685, 13.402, 22.702], [5.295, 12.228, 22.702], [5.973, 15.751, 22.702], [2.583, 14.577, 22.702], [7.329, 11.837, 25.562], [3.939, 10.662, 25.562], [10.041, 9.488, 25.562], [4.617, 14.185, 25.562], [10.719, 13.011, 25.562], [1.905, 16.534, 25.562], [8.007, 15.36, 25.562]]}, "structure_relaxed_by_DFT": {"cell_angstrom": [[9.492, 0.0, 0.0], [-4.746, 8.22, 0.0], [0.0, 0.0, 31.062]], "elements": ["B", "B", "B", "B", "B", "B", "B", "B", "B", "B", "B", "B", "B", "B", "B", "B", "B", "B", "Zr", "Zr", "Zr", "Zr", "Zr", "Zr", "Zr", "Zr", "Zr", "B", "B", "B", "B", "B", "B", "B", "B", "B", "B", "B", "B", "B", "B", "B", "B", "B", "B", "Zr", "Zr", "Zr", "Zr", "Zr", "Zr", "Zr", "Zr", "Zr", "B", "B", "B", "B", "B", "B", "B", "B", "B", "B", "B", "B", "B", "B", "B", "B", "B", "B", "Zr", "Zr", "Zr", "Zr", "Zr", "Zr", "Zr", "Zr", "Zr", "Pb", "Pb", "Pb", "Pb", "Pb", "Pb", "Pb", "Pb", "Pb", "Pb", "Pb", "Pb", "Pb", "Pb", "Pb", "Pb", "Pb", "Pb", "Pb", "Pb", "Pb", "Pb", "Pb", "Pb", "Pb", "Pb", "Pb", "Pb"], "positions_angstrom": [[0.001, 1.827, 5.5], [-1.581, 4.567, 5.5], [-3.163, 7.307, 5.5], [3.165, 1.827, 5.5], [1.583, 4.567, 5.5], [0.001, 7.307, 5.5], [6.329, 1.827, 5.5], [4.747, 4.567, 5.5], [3.165, 7.307, 5.5], [1.581, 0.914, 5.5], [-0.001, 3.654, 5.5], [-1.583, 6.394, 5.5], [4.745, 0.914, 5.5], [3.163, 3.654, 5.5], [1.581, 6.394, 5.5], [7.909, 0.914, 5.5], [6.327, 3.654, 5.5], [4.745, 6.394, 5.5], [0.0, 0.0, 7.142], [-1.582, 2.74, 7.142], [-3.164, 5.48, 7.142], [3.164, 0.0, 7.142], [1.582, 2.74, 7.142], [0.0, 5.48, 7.142], [6.328, 0.0, 7.142], [4.746, 2.74, 7.142], [3.164, 5.48, 7.142], [0.0, 1.827, 8.954], [-1.582, 4.567, 8.954], [-3.164, 7.307, 8.954], [3.164, 1.827, 8.954], [1.582, 4.567, 8.954], [0.0, 7.307, 8.954], [6.328, 1.827, 8.954], [4.746, 4.567, 8.954], [3.164, 7.307, 8.954], [1.582, 0.913, 8.954], [0.0, 3.653, 8.954], [-1.582, 6.393, 8.954], [4.746, 0.913, 8.954], [3.164, 3.653, 8.954], [1.582, 6.393, 8.954], [7.91, 0.913, 8.954], [6.328, 3.653, 8.954], [4.746, 6.393, 8.954], [0.002, 0.001, 10.739], [-1.582, 2.743, 10.738], [-3.165, 5.482, 10.739], [3.163, 0.003, 10.739], [1.581, 2.742, 10.74], [-0.002, 5.482, 10.738], [6.329, 0.001, 10.737], [4.744, 2.74, 10.738], [3.163, 5.48, 10.738], [0.002, 1.83, 12.505], [-1.588, 4.576, 12.508], [-3.164, 7.31, 12.508], [3.162, 1.828, 12.508], [1.572, 4.568, 12.505], [-0.0, 7.316, 12.505], [6.334, 1.831, 12.504], [4.74, 4.563, 12.506], [3.174, 7.304, 12.503], [1.583, 0.916, 12.512], [-0.006, 3.663, 12.507], [-1.589, 6.403, 12.506], [4.751, 0.918, 12.506], [3.157, 3.649, 12.506], [1.581, 6.395, 12.506], [7.923, 0.918, 12.503], [6.325, 3.656, 12.502], [4.744, 6.391, 12.507], [9.508, -0.005, 14.214], [7.913, 2.754, 14.202], [6.306, 5.479, 14.205], [3.176, 0.016, 14.214], [1.563, 2.75, 14.211], [-0.025, 5.516, 14.206], [6.364, 0.003, 14.18], [4.75, 2.731, 14.203], [3.149, 5.455, 14.201], [7.801, 10.334, 16.811], [4.276, 9.826, 16.821], [10.126, 8.069, 16.895], [5.882, 12.903, 16.786], [11.068, 11.746, 16.797], [2.506, 14.893, 16.814], [8.682, 14.822, 16.813], [9.42, 11.298, 19.617], [5.982, 10.094, 19.604], [12.076, 8.965, 19.817], [6.668, 13.603, 19.761], [3.292, 12.484, 19.751], [3.944, 15.937, 19.724], [10.07, 14.847, 19.698], [11.417, 10.984, 22.514], [8.028, 9.809, 22.514], [4.638, 8.635, 22.514], [8.706, 13.332, 22.514], [5.316, 12.158, 22.514], [5.994, 15.681, 22.514], [2.604, 14.506, 22.514], [7.35, 11.766, 25.374], [3.96, 10.592, 25.374], [10.061, 9.418, 25.374], [4.638, 14.115, 25.374], [10.739, 12.941, 25.374], [1.926, 16.464, 25.374], [8.028, 15.289, 25.374]]}, "work_of_adhesion_is_capped": "The calculated work to part is larger than the metal's own work of cohesion, so the work of adhesion is the latter. The work to part is the interface's, and a margin of under about 0.1 J/m² doesn't settle which would break first.", "notes_on_the_results": {"warnings": ["The first layer's atoms have moved sideways against one another by 0.5 Å in rms, so that layer has turned or rearranged under the rest of the film, and the results are for that structure. In PET-MAD this placing takes 2.19 J/m² to part, against a median of 2.17 for all 16."]}, "run_times": ["search of a film's placings with PET-MAD (109 atoms): 90 s on 16 vCPUs (AMD EPYC).", "r²SCAN+rVV10 relaxation of a slab, 5 runs (28 to 109 atoms): 30 to 254 s each on 16 vCPUs (AMD EPYC, Intel Xeon)."]}